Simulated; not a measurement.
{"reaction": "SiMe3(CH2tBu) → SiMe3 + CH2tBu", "what": "Loss of CH2tBu from trimethyl(neopentyl)silane as a radical, in the gas", "ligands": {"Me": "methyl", "CH2tBu": "neopentyl"}, "about": "Each species is calculated as one uncharged molecule in vacuum, in its lowest form found, whatever its form in a real solid, liquid or vapour. Molecules are chosen to fill series, and some have never been made.", "series": ["Loss of CH2tBu from MMe3(CH2tBu) as a radical, in the gas", "Loss of X from SiMe3X as a radical, in the gas", "Loss of CH2tBu from Si(CH2tBu)Z3 as a radical, in the gas"], "method": {"program": "The DFT code, in Gaussian basis sets, with all electrons and scalar relativity (X2C).", "structures": "Shapes, conformers and spins were searched with the learned potential OrbMol-v2. The lowest few of each spin were then relaxed in PBE0-D3(BJ), which also gave the harmonic vibrations. That used x2c-TZVPPall on C and H, and the energies' basis on other atoms.", "energies": "Single points on those structures, each with a search for lower electronic states, in x2c-TZVPPall (quadruple zeta from K on) with added diffuse functions, and with no counterpoise correction. Open shells are unrestricted, and so is a singlet where that lowers it. Each species has the spin that is lowest in ωB97M-V, which is the main method. ωB97M(2) is a double hybrid.", "CCSD(T)": "On restricted Hartree–Fock orbitals, in x2c-TZVPPall, plus MP2's change on going to x2c-QZVPPall with added diffuse functions. Hf to Hg instead have cc-pwCVTZ-PP and cc-pwCVQZ-PP, with core potentials. The valence is correlated, with any shells just under it, and the rest is frozen. It isn't extrapolated to a complete basis.", "thermal_terms": "An ideal gas at 1 bar, of rigid rotors with PBE0-D3(BJ)'s unscaled harmonic vibrations. The entropy of modes under about 100 cm⁻¹ is damped by Grimme's formula. Only one conformer counts, so entropies and free energies of floppy molecules are rough. All the methods share these terms, and the spin–orbit shift.", "charges_and_bond_orders": "Intrinsic charges and spin populations come from the DFT code's own form of intrinsic atomic orbitals, and bond orders are Wiberg–Mayer indices in similar orbitals.", "spin_orbit_coupling": "Only degenerate radicals' first-order lowering is counted, from their PBE0 orbitals, or for a free atom from the DFT code's built-in PBE atom."}, "check_against_measurements": "On 36 measured main-group bond enthalpies (nearly all to H, halogens or alkyls, and none of them to Ga or In), ωB97M-V is off by a mean of 10 kJ/mol (3.1%), and passes the marks that were set beforehand. Its changes between like molecules are 18% off, and 40 of the 40 clear ones have the right sign. The other methods' mean errors are PBE0-D3(BJ) 4.7% on 39, r²SCAN-D4 5.4% on 39, ωB97M(2) 3.3%, CCSD(T) 3.3% on 38. Cases that the two ωB97M functionals were probably fitted to don't count for those.", "check_of_the_search": "Of 139 random reactions that were searched again, with 2.5 times the effort and other random starts, 0 of 263 species and 2 of 32 saddles came out over 4 kJ/mol lower. The largest fall in a barrier was 41 kJ/mol (13%). The reaction enthalpies moved by a mean of 0.1 kJ/mol (0.04%). That leaves out 1 whose repeat hadn't ended.", "products_less_reactants": {"enthalpy_at_298_K_kJ_per_mol": {"ωB97M-V": 377.2, "PBE0-D3(BJ)": 350.5, "r²SCAN-D4": 333.8, "ωB97M(2)": 374.5, "CCSD(T)": 367.7}, "agreement": "The 5 values agree on its sign. They span 43 kJ/mol, or 12% of ωB97M-V's.", "its_parts_kJ_per_mol": {"ωB97M-V electronic energy": 391.4, "spin–orbit shift": 0.0, "PBE0-D3(BJ) zero-point energy": -17.9, "heating to 298 K": 3.7}, "PBE0-D3(BJ)_entropy_at_298_K_J_per_mol_K": 200, "ωB97M-V_Gibbs_energy_at_1_bar_kJ_per_mol": {"298 K": 318, "500 K": 276, "700 K": 235}, "D3(BJ)_dispersion's_part_of_PBE0's_value_kJ_per_mol": 19.8}, "the_broken_bond_in_PBE0-D3(BJ)": {"ligand": "CH2tBu", "distances_Å": {"Si–C": 1.891}, "bond_order": 0.88, "relaxed_force_constant_N_per_m": 264, "ligand's_intrinsic_charge_e": -0.27, "ligand's_Bader_charge_e": -0.7, "electronic_energy_to_part_the_unrelaxed_fragments_kJ_per_mol": 407, "their_relaxation_afterwards_kJ_per_mol": {"the rest": -2, "the ligand": -41}}, "ceilings_on_the_rate": {"method": "A rough ceiling, as no path was searched: the equilibrium constant, times the rate at which the two products would rejoin if every collision of hard spheres 5 Å across did so, and at most kT/h. A barrier to rejoining, a change of spin or the need to line up makes the real rate lower, perhaps by powers of ten. It's the forward rate alone, in the high-pressure limit, so a small molecule at a reactor's pressure can be far slower, and a surface far faster. The rates aren't checked against measurements, and an error of 10 kJ/mol changes one 8-fold at 300 °C. The methods share their entropies, whose error can be tenfold too, and isn't in the spread.", "200 °C": {"log10_of_the_rate_per_s": {"ωB97M-V": -21.3, "PBE0-D3(BJ)": -18.3, "r²SCAN-D4": -16.5, "ωB97M(2)": -21.0, "CCSD(T)": -20.2}, "spread_across_methods_in_powers_of_ten": 4.8, "in_ωB97M-V": {"set_by": "the products' parting", "ΔH_kJ_per_mol": 377, "log10_of_the_prefactor_of_exp(−ΔH/RT)_per_s": 20.3}}, "300 °C": {"log10_of_the_rate_per_s": {"ωB97M-V": -14.0, "PBE0-D3(BJ)": -11.6, "r²SCAN-D4": -10.1, "ωB97M(2)": -13.8, "CCSD(T)": -13.1}, "spread_across_methods_in_powers_of_ten": 4.0, "in_ωB97M-V": {"set_by": "the products' parting", "ΔH_kJ_per_mol": 376, "log10_of_the_prefactor_of_exp(−ΔH/RT)_per_s": 20.3}}, "400 °C": {"log10_of_the_rate_per_s": {"ωB97M-V": -8.9, "PBE0-D3(BJ)": -6.8, "r²SCAN-D4": -5.5, "ωB97M(2)": -8.7, "CCSD(T)": -8.2}, "spread_across_methods_in_powers_of_ten": 3.4, "in_ωB97M-V": {"set_by": "the products' parting", "ΔH_kJ_per_mol": 376, "log10_of_the_prefactor_of_exp(−ΔH/RT)_per_s": 20.2}}}, "species": [{"species": "SiMe3(CH2tBu)", "name": "trimethyl(neopentyl)silane", "formula": "C8H20Si", "spin": "singlet", "starts_relaxed": {"by the learned potential": 32, "by DFT, until clearly higher": 2}, "in_PBE0-D3(BJ)": {"bonds_to_the_centre": [{"ligand": "Me", "count": 3, "distances_Å": {"Si–C": 1.878}, "bond_order": 0.9, "relaxed_force_constant_N_per_m": 281, "ligand's_intrinsic_charge_e": -0.3}, {"ligand": "CH2tBu", "count": 1, "distances_Å": {"Si–C": 1.891}, "bond_order": 0.88, "relaxed_force_constant_N_per_m": 264, "ligand's_intrinsic_charge_e": -0.27}], "angles_degrees": {"C–Si–C": [106, 108, 109, 111, 115]}, "centre's_charge_e": {"intrinsic": 1.17, "Bader": 2.83}, "dipole_moment_D": 0.04, "highest_filled_level_eV": -7.77, "orbital_gap_eV": 7.49, "zero_point_energy_kJ_per_mol": 684.6, "entropy_at_298_K_J_per_mol_K": 476, "strongest_harmonic_infrared_bands_[cm⁻¹,km/mol]": [[856, 170], [873, 133], [1271, 100], [3034, 62], [3112, 119]], "atoms_Å": "Si 0.000 0.000 0.000; C -1.667 -0.807 -0.308; H -1.695 -1.820 0.100; H -2.474 -0.237 0.159; H -1.883 -0.872 -1.377; C 0.317 -0.009 1.851; H -0.430 0.590 2.378; H 1.301 0.388 2.106; H 0.258 -1.029 2.239; C 1.321 -1.034 -0.844; H 1.263 -2.063 -0.482; H 1.186 -1.055 -1.928; H 2.328 -0.668 -0.636; C 0.576 4.099 -1.138; C 1.066 2.670 -0.909; C 2.015 2.661 0.285; C 1.816 2.209 -2.156; C -0.152 1.767 -0.655; H 0.060 4.482 -0.254; H 1.410 4.771 -1.359; H -0.122 4.142 -1.978; H 1.497 2.944 1.204; H 2.835 3.368 0.131; H 2.456 1.673 0.437; H 2.661 2.871 -2.363; H 1.161 2.222 -3.031; H 2.204 1.197 -2.043; H -0.812 2.265 0.070; H -0.741 1.712 -1.579"}}, {"species": "SiMe3", "name": "trimethylsilicon", "formula": "C3H9Si", "spin": "doublet", "⟨S²⟩_in_ωB97M-V": 0.751, "starts_relaxed": {"by the learned potential": 16, "by DFT, until clearly higher": 1}, "in_PBE0-D3(BJ)": {"bonds_to_the_centre": [{"ligand": "Me", "count": 3, "distances_Å": {"Si–C": 1.879}, "bond_order": 0.93, "relaxed_force_constant_N_per_m": 273, "ligand's_intrinsic_charge_e": -0.28}], "angles_degrees": {"C–Si–C": [110]}, "centre's_charge_e": {"intrinsic": 0.85, "Bader": 2.1}, "centre's_intrinsic_spin_population": 0.89, "dipole_moment_D": 0.73, "highest_filled_level_eV": -5.2, "orbital_gap_eV": 3.71, "zero_point_energy_kJ_per_mol": 287.4, "entropy_at_298_K_J_per_mol_K": 337, "strongest_harmonic_infrared_bands_[cm⁻¹,km/mol]": [[725, 30], [860, 192], [1261, 46], [3029, 30], [3112, 22]], "atoms_Å": "Si 0.000 0.000 0.000; C 0.054 0.152 1.872; H -0.564 -0.611 2.349; H 1.072 0.048 2.250; H -0.323 1.133 2.182; C 1.090 1.308 -0.794; H 0.731 2.309 -0.529; H 1.080 1.225 -1.882; H 2.124 1.222 -0.457; C -1.767 0.159 -0.618; H -2.412 -0.603 -0.177; H -2.173 1.140 -0.350; H -1.819 0.059 -1.704"}}, {"species": "CH2tBu", "name": "neopentyl radical", "formula": "C5H11", "smiles": "[CH2]C(C)(C)C", "spin": "doublet", "⟨S²⟩_in_ωB97M-V": 0.753}], "run_times": ["search over shapes, conformers and spins, with the learned potential OrbMol-v2, 3 runs (13 to 29 atoms): 18 to 148 s each on 4 vCPUs (AMD EPYC).", "PBE0-D3(BJ) relaxations and vibrations, in the DFT code (29 atoms): 95 s on 16 vCPUs (AMD EPYC).", "single points in four functionals, with PBE0's charges and bond orders, in the DFT code (29 atoms): 120 s on 16 vCPUs (AMD EPYC).", "PBE0-D3(BJ) relaxations and vibrations, in the DFT code, 2 runs (13 to 16 atoms): 30 to 80 s each on 4 vCPUs (AMD EPYC).", "single points in four functionals, with PBE0's charges and bond orders, in the DFT code, 2 runs (13 to 16 atoms): 47 to 75 s each on 4 vCPUs (AMD EPYC).", "CCSD(T) in a triple-zeta basis, and MP2 in a quadruple-zeta one, in the DFT code (29 atoms): 28 s on one H200.", "CCSD(T) in a triple-zeta basis, and MP2 in a quadruple-zeta one, in the DFT code, 2 runs (13 to 16 atoms): 43 to 175 s each on 16 vCPUs (AMD EPYC).", "PBE0-D3(BJ) single points of the two unrelaxed fragments, in the DFT code (13 atoms): 5 s on 8 vCPUs (AMD EPYC)."]}